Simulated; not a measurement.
{"molecule": "Mo(NtBu)2F2", "what": "The cross section and rate for the ionisation of bis(tert-butylimido)difluoromolybdenum by electrons, with its polarisability, in the gas", "formula": "C8H18F2MoN2", "ligands": {"NtBu": "tert-butylimido"}, "about": "Each species is calculated as one molecule in vacuum, in its lowest form found. Molecules are chosen to fill series, and some have never been made.", "series": ["The ions of Mo(NtBu)2X2, in the gas", "The ions of Mo(NtBu)ₙF2, in the gas", "The ions of Mo(NtBu)2Fₙ, in the gas"], "method": {"structure": "The lowest form found of the neutral, a singlet, from starts that the learned potential OrbMol-v2 proposed. It was relaxed in ωB97X-D3(BJ), in PySCF.", "cross_section": "The binary-encounter-Bethe (BEB) model of Kim and Rudd (Phys. Rev. A 50, 3954), a formula with no fitted constant, on the binding and kinetic energies of Hartree–Fock orbitals from PySCF 2.15.1. Those are in def2-TZVP. The level with the largest share (99%) of the orbital that ωB97X-D3(BJ)'s ion lacks is moved to ωB97M-V's vertical ionisation energy, as is any that lies above that, and the others keep Hartree–Fock's energies, which are often too deep. The rates depend strongly on those levels, so they're rougher than the peak. It's the total over all the ions that a collision gives, but leaves out excitation followed by autoionisation. Orbitals of like energies are listed together. Atoms beyond Ne have that basis uncontracted, and SBKJC core potentials, after Huo and Kim (Chem. Phys. Lett. 319, 576). Ionisation from those cores is left out.", "on_G₀W₀'s_levels": "The same sum, on ωB97X-D3(BJ)'s orbitals in that basis, with their binding energies from PySCF's G₀W₀ (density-fitted, by analytic continuation), and with no level moved. Each estimates a band of the photoelectron spectrum, without spin–orbit coupling, though beyond about 20 eV a real band often breaks up into satellites. Levels that DFT puts deeper than 40 eV only keep DFT's energies, and are marked so. A level's make-up is Löwdin's, in the free atoms' orbitals.", "dipole_and_polarisability": "ωB97M-V without its VV10 term, in PySCF, with all electrons in x2c-TZVPPall and diffuse functions. The polarisability is the electronic part alone, from the dipole in small static fields."}, "checks_against_measurements": ["On 1 measured peak cross section of a transition metal's compound, BEB on Hartree–Fock's levels is off by 0.30 Å² (2.0%), but that is too few to judge. BEB on G₀W₀'s levels is off by 9.7%.", "The rates, and the cross sections away from the peak, aren't checked.", "On 23 measured first photoelectron bands of transition metals' compounds (mostly closed shells), G₀W₀ is off by a mean of 0.25 eV (2.6%) and at most 0.7 eV, which passes the limit of 5% that was set beforehand. Their deeper levels aren't checked.", "On 16 measured polarisabilities (of hydrides, halides, three metallocenes and OsO4), ωB97M-V is off by a mean of 0.31 Å³ (3.6%), which passes the limit of 6% that was set beforehand, as do its trends. It had no case like this one, so this counts as unchecked."], "doubts": ["Some of these results are doubtful; see the notes after them."], "vertical_ionisation_energy_eV": {"ωB97M-V": 8.95, "PBE0-D3(BJ)": 8.71, "r²SCAN-D4": 8.54, "B2GP-PLYP-D3(BJ)": 9.43}, "Hartree–Fock_orbitals_[binding_eV,kinetic_eV,electrons]": [[10.3, 46.8, 2, "moved to the ionisation energy"], [10.7, 45.9, 2], [11.9, 47.1, 4], [13.2, 34.7, 2], [13.7, 34.4, 6], [14.3, 28.7, 4], [14.5, 37.8, 4], [15.2, 28.2, 8], [16.4, 81.9, 2], [16.7, 37.2, 2], [16.8, 29.4, 4], [16.8, 69.3, 2], [16.9, 41.8, 2], [17.4, 62.5, 4], [17.6, 52.6, 2], [17.8, 42.1, 2], [18.0, 59.5, 2], [18.0, 75.9, 2], [20.6, 43.4, 4], [25.8, 34.8, 8], [27.3, 47.9, 4], [32.1, 43.9, 4], [41.3, 106.3, 4], [54.4, 50.3, 6], [85.7, 33.1, 2], [306.0, 435.9, 16], [424.0, 602.0, 4], [714.4, 1013.4, 4]], "BEB_cross_section_Å²": {"10 eV": 0.141, "12 eV": 0.554, "15 eV": 2.09, "20 eV": 7.66, "30 eV": 17.2, "50 eV": 25.9, "70 eV": 28.5, "100 eV": 28.5, "200 eV": 23.6, "500 eV": 14.3, "1000 eV": 8.77}, "its_peak": {"eV": 84, "Å²": 28.8}, "BEB_rate_coefficient_for_Maxwellian_electrons_m³_per_s": {"kT = 2 eV": {"value": 4e-16, "with_the_methods'_highest_and_lowest_ionisation_energies": [3.5e-16, 4.6e-16]}, "kT = 3 eV": {"value": 3.6e-15, "with_the_methods'_highest_and_lowest_ionisation_energies": [3.4e-15, 3.9e-15]}, "kT = 5 eV": {"value": 2.8e-14, "with_the_methods'_highest_and_lowest_ionisation_energies": [2.7e-14, 2.8e-14]}, "kT = 10 eV": {"value": 1.7e-13, "with_the_methods'_highest_and_lowest_ionisation_energies": [1.6e-13, 1.7e-13]}}, "on_G₀W₀'s_levels": {"G₀W₀_levels_[binding_eV,kinetic_eV,electrons,make-up]": [[9.2, 49.6, 2, "68% N 2p"], [9.8, 50.0, 2, "58% N 2p"], [10.5, 55.6, 2, "35% N 2p, 22% Mo 4d"], [10.7, 48.9, 2, "38% N 2p, 25% C 2p"], [12.2, 35.5, 2, "64% C 2p, 27% H 1s"], [12.6, 35.6, 6, "60% C 2p, 27% H 1s"], [13.0, 47.4, 2, "38% C 2p, 21% H 1s"], [13.3, 39.2, 2, "42% C 2p, 25% H 1s"], [13.4, 29.4, 4, "57% C 2p, 41% H 1s"], [13.8, 81.8, 2, "94% F 2p"], [14.2, 36.0, 8, "50% C 2p, 29% H 1s"], [14.3, 55.9, 2, "49% F 2p, 24% C 2p"], [14.6, 63.5, 4, "60% F 2p"], [15.1, 73.3, 2, "75% F 2p"], [15.2, 48.8, 2, "42% C 2p, 31% F 2p"], [15.4, 38.5, 2, "53% C 2p"], [15.6, 31.7, 4, "56% C 2p, 20% H 1s"], [15.6, 45.7, 2, "38% C 2p, 26% F 2p"], [16.0, 35.7, 4, "48% C 2p"], [18.1, 44.6, 4, "23% C 2p, 20% C 2s"], [22.6, 35.6, 8, "47% C 2s, 32% H 1s"], [23.2, 48.7, 4, "32% N 2s, 26% C 2s"], [27.0, 43.8, 4, "45% C 2s, 25% N 2s"], [34.8, 107.8, 4, "91% F 2s"], [47.9, 50.0, 6, "94% Mo 4p", "DFT's"], [74.8, 33.2, 2, "94% Mo 4s", "DFT's"], [280.0, 435.5, 16, "99% C 1s", "DFT's"], [392.5, 601.3, 4, "100% N 1s", "DFT's"], [672.9, 1012.9, 4, "100% F 1s", "DFT's"]], "BEB_cross_section_Å²": {"10 eV": 0.117, "12 eV": 0.811, "15 eV": 3.38, "20 eV": 10.6, "30 eV": 21.5, "50 eV": 30.9, "70 eV": 33.4, "100 eV": 33.1, "200 eV": 27.0, "500 eV": 16.2, "1000 eV": 9.91}, "its_peak": {"eV": 80, "Å²": 33.6}, "BEB_rate_coefficient_for_Maxwellian_electrons_m³_per_s": {"kT = 2 eV": 5.7e-16, "kT = 3 eV": 5.2e-15, "kT = 5 eV": 3.7e-14, "kT = 10 eV": 2.1e-13}, "agreement": "Its first level, at 9.21 eV, is 3% above ωB97M-V's vertical ionisation energy. Its peak is 17% above that on Hartree–Fock's levels, and its rate at kT = 3 eV is 43% above theirs."}, "in_ωB97M-V": {"dipole_moment_D": 4.04, "mean_polarisability_Å³": 23.7}, "atoms_in_ωB97X-D3(BJ)_Å": "Mo 0.000 0.000 0.000; C -2.268 2.977 0.261; C -0.757 3.026 0.004; C -0.452 3.536 -1.410; C -0.066 3.908 1.054; N -0.209 1.690 0.137; H -2.698 3.990 0.210; H -2.771 2.350 -0.489; H -2.474 2.558 1.258; H 0.634 3.544 -1.589; H -0.835 4.561 -1.537; H -0.920 2.891 -2.167; H -0.258 3.522 2.066; H 1.022 3.920 0.889; H -0.443 4.941 0.993; C -2.321 -2.179 -2.489; C -2.419 -0.810 -1.800; C -3.656 -0.752 -0.894; C -2.448 0.311 -2.845; N -1.241 -0.663 -0.968; H -3.201 -2.350 -3.129; H -2.268 -2.983 -1.740; H -1.417 -2.229 -3.115; H -4.573 -0.888 -1.489; H -3.713 0.217 -0.377; H -3.611 -1.546 -0.133; H -1.527 0.299 -3.448; H -2.535 1.293 -2.361; H -3.309 0.181 -3.520; F 1.635 -0.316 -0.867; F -0.158 -0.735 1.721", "notes_on_the_results": {"doubts": ["In the reference determinant of B2GP-PLYP-D3(BJ), Mo(NtBu)2F2⁺ at the neutral's structure is a mixture of spins (⟨S²⟩ is 1.03, against 0.75 for a pure doublet), which makes B2GP-PLYP-D3(BJ) less sure."]}, "run_times": ["ωB97X-D3(BJ) relaxations of a neutral species, with its vibrations, and its single points in four functionals and with spin–orbit coupling, and its ions at that structure, its Hartree–Fock orbitals and its dipole in small fields, in PySCF (31 atoms): 3,795 s on 16 vCPUs (Intel Xeon).", "ωB97X-D3(BJ) single points of a neutral and its cation, with the neutral's Hartree–Fock orbitals and G0W0 levels, in PySCF (31 atoms): 626 s on 16 vCPUs (AMD EPYC)."]}